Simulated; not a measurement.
{"formula": "ScPa3N6", "space_group": "Cmc2_1", "property": "Bader charges", "method": {"name": "r²SCAN, with Bader's analysis of the density", "program": "our DFT code", "known_error": "In our tests on over 100 crystals, our DFT code's and VASP's mean charges of an element differed by 0.01 e in the median, and by about 0.3 e at most, in perchlorates, where our DFT code's match a calculation with all the electrons."}, "notes": ["Sites are numbered by element in the order of the structure's list, and are given only where an element's atoms differ by 0.05 e or more.", "A Bader charge is not an oxidation state: in a salt it's usually smaller, and in an alloy it also counts how the atoms share the space.", "Our own script averages the atoms' charges, and gives any maximum of the density on a bond between two like atoms of a non-metal or metalloid to those atoms.", "The values leave out spin–orbit coupling.", "The remaining notes are on the crystal's structure and ground state.", "Few compounds of Pa have been made, so a missing competing phase is likelier than usual.", "The gap in r²SCAN is typically 20 to 30% too narrow, by our tests."], "structure": {"cell": {"a": 9.066, "b": 11.156, "c": 5.629}, "sites": [["Sc", "4a", 0, 0.1623, 0], ["Pa", "4a", 0, 0.3928, 0.4292], ["Pa", "8b", 0.1988, 0.1149, 0.4802], ["N", "4a", 0, 0.0244, 0.2861], ["N", "4a", 0, 0.2221, 0.6393], ["N", "8b", 0.1562, 0.2598, 0.1974], ["N", "8b", 0.1587, 0.4866, 0.7036]], "relaxed_in": "r²SCAN", "starting_structure": "a calculated one from the Alexandria database"}, "values": {"mean_charges_e": {"Sc": 1.87, "Pa": 2.59, "N": -1.61}, "charges_of_unlike_sites_e": {"N1": -1.66, "N2": -1.61, "N3": -1.62, "N4": -1.58}, "mean_basin_volumes_Å3": {"Sc": 9.8, "Pa": 16.4, "N": 13.9}}, "ground_state": {"method": "r²SCAN", "program": "our DFT code", "energy_above_hull_meV_per_atom": 45, "magnetic_order": "none"}, "run_times": {"this_property": ["Our DFT code, r²SCAN single point with Bader charges (20 atoms, 128 k-points): 1.7 min on 4 vCPUs (Intel Xeon)."]}}